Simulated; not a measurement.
{"fragment": "Mo(cyclo[CCHCHCHCHCH])(CO)3", "formula": "MoC9H5O3", "face": "Mo(110)", "about": "Part of a network of reactions for the thermal atomic layer deposition of Mo on itself. The slab was cut from the crystal at rev-vdW-DF2's lattice (a = 3.149 Å), and is 6.7 Å thick, with its lowest 50% of atoms held. In rev-vdW-DF2's tests of this slab with Cl, CO and an adatom, a finer k-mesh than the energies' moved an energy of adsorption by up to 0.03 eV (1.5%), a wider cell (where the site was the same) by 0.02 eV (0.8%), and more held layers by 0.02 eV (0.9%), where the percentages are of those energies' mean size. ", "method": "Plane-wave PAW DFT. rev-vdW-DF2 made the structures and vibrations, from starts that learned potentials proposed, and r²SCAN+rVV10, optB88-vdW and RPBE are single points on those structures. optB88-vdW is close kin to rev-vdW-DF2, so their agreement shows little, and RPBE has no dispersion, so it binds large fragments too weakly. A star marks what is adsorbed. Each fragment is alone in its cell on a clean face, where a film that grows is crowded and rough. Energies are electronic, with no zero-point energy unless they say so. The slab is Mo100, with its lowest 50 atoms held, in a cell of 1.75 nm² by 25 Å, with a dipole correction. Its k-mesh is 2×2 shifted for structures and 3×3 for energies, which are extrapolated from a Gaussian smearing of 0.2 eV. Each energy had a search for lower electronic states. rev-vdW-DF2's also tested for a magnet, and the other methods have spin only where it found one. Free molecules and solids were relaxed in rev-vdW-DF2 too, in cells and meshes of their own, and each method has one cutoff for them and the slab. Atoms count as bonded within 1.22 times the sum of their covalent radii plus 0.1 Å, and hollows of different stacking aren't told apart. Wavenumbers are with the slab held still, so by the reduced mass the stretch of a bond to one of its atoms is too low, by up to about half where that atom is much the lighter.", "search": "The learned potential PET-MAD relaxed 112 starts, which were made by docking it at random sites. It then tried 96 changes to the lowest. Another learned potential relaxed 144 more starts. DFT relaxed 4 of the proposed structures.", "known_errors": ["Against 9 binding energies of H, O and small molecules on Ru, Rh and Ir, derived from measurements, the mean absolute error was 0.33 eV (29% of the mean size) in rev-vdW-DF2, 0.49 (43%) in r²SCAN+rVV10, 0.33 (29%) in optB88-vdW and 0.29 (25%) in RPBE. In rev-vdW-DF2, all of them were too strong. RPBE's error is mostly that of NH₃ and two alkanes, which it binds too weakly or not at all. In rev-vdW-DF2, 7 differences between them of over 0.2 eV (0.61 on average) were 25% off, and 100% had the right sign. So rev-vdW-DF2 missed our pass mark (0.2 eV and 25%, with differences under 50% off and 85% right in sign). Trends between faces are barely tested. No measured case had a halogen, a precursor or a large ligand, or was on Mo or a compound.", "In all 26 whole reactions that were checked against tabulated enthalpies (of metal halides, carbonyls and RuO₄), all four methods put the way from the gaseous precursor to the film too far uphill, by a mean 1.6 to 1.9 eV a molecule (47% to 57% of the mean size). Their spread doesn't show this error, and how it's shared among the steps is unknown.", "A random 75 early fragments were searched again, about three times as hard and from another seed. In rev-vdW-DF2 that found a state over 0.1 eV lower (3% of a mean formation energy) in 6 of them, by at most 0.8 eV. The larger ones among them had had about 50 to 65 starts on PET-MAD, where later ones have 112."], "first_starts_that_became_something_else_on_PET-MAD": {"Mo(cyclo[C(CO)CHCHCHCHCH])(CO)2*": 13, "Mo(cyclo[CCHCHCHCHCH])(CO)2* + CO*": 12, "Mo(cyclo[C(CO)CHCHCHCHCH])(CO)* + CO*": 2, "Mo(cyclo[CCHCHCHCHCH])(OCCO)(CO)*": 1, "others": 3}, "formation_energy_eV": {"reaction": "Mo(solid) + 9 CH4(g) + 3 H2O(g) → Mo(cyclo[CCHCHCHCHCH])(CO)3* + 18.5 H2(g)", "rev-vdW-DF2": 7.46, "r²SCAN+rVV10": 8.72, "optB88-vdW": 7.38, "RPBE": 11.16, "range": "3.78 eV, 44% of their mean size (1.34 eV without RPBE)", "signs": "agree"}, "in_rev-vdW-DF2": {"bonded": "Mo to 4 Mo; C to 1 Mo (×2); C to 2 Mo (×4); C to 3 Mo (×2); O to 2 Mo", "bonds_to_the_slab_Å": {"Mo1–Mo(s)": [2.6, 2.91, 3.2, 3.21], "C2–Mo(s)": [2.16], "C3–Mo(s)": [2.42, 2.64], "C5–Mo(s)": [2.54, 2.56], "C7–Mo(s)": [2.24], "C9–Mo(s)": [2.48, 2.58], "C11–Mo(s)": [2.48, 2.51], "C13–Mo(s)": [2.15, 2.29, 2.37], "O14–Mo(s)": [2.14, 2.4], "C15–Mo(s)": [2.16, 2.19, 2.32]}, "own_bonds_Å": {"Mo1–C2": 2.13, "C2–C3": 1.45, "C3–C5": 1.45, "C5–C7": 1.44, "C7–C9": 1.44, "C2–C11": 1.46, "C9–C11": 1.46, "Mo1–C13": 2.06, "C13–O14": 1.36, "Mo1–C15": 2.26, "Mo1–O16": 2.04, "C15–O16": 1.33, "Mo1–C17": 2.03, "C17–O18": 1.15}, "bader_charge_e": -2.67, "bader_charges_e": {"Mo1": 1.31, "C2": -0.45, "C3": -0.19, "C5": -0.19, "C7": -0.17, "C9": -0.2, "C11": -0.22, "C13": -0.23, "O14": -1.07, "C15": -0.22, "O16": -1.03, "C17": 0.84, "O18": -1.09}, "work_function_eV": {"clean": 4.84, "with_it": 4.73}, "d_band_centre_of_the_bonded_atoms_when_clean_eV": -0.2, "largest_move_of_a_slab_atom_Å": 0.15, "wavenumbers_cm-1": "48 51 106 112 128 165 178 192 202 228 242 254 278 312 330 340 357 359 368 389 402 409 429 440 506 529 546 577 628 705 738 774 811 832 880 936 945 968 1043 1089 1107 1108 1216 1271 1313 1338 1372 1377 1960 3009 3014 3037 3052 3095", "poses_and_their_eV_above_it_on_the_structures_mesh": [["Mo to 4 Mo; C to 1 Mo (×2); C to 2 Mo (×4); C to 3 Mo (×2); O to 2 Mo", 0.0], ["Mo to 4 Mo; C to 1 Mo (×4); C to 2 Mo (×2); C to 3 Mo (×2); O to 2 Mo", 0.02]], "structure_Å": "Mo1 0.00 0.00 2.26; C2 -1.30 -1.69 2.25; C3 -2.74 -1.69 2.16; H4 -3.25 -0.77 2.46; C5 -3.51 -2.92 2.21; H6 -4.55 -2.87 2.56; C7 -2.84 -4.19 2.35; H8 -3.36 -5.02 2.82; C9 -1.41 -4.22 2.20; H10 -0.91 -5.13 2.56; C11 -0.64 -2.99 2.17; H12 0.40 -3.05 2.52; C13 -0.82 1.74 1.52; O14 -1.28 2.97 1.82; C15 2.12 -0.07 1.50; O16 1.96 0.05 2.82; C17 -1.01 0.63 3.91; O18 -1.64 1.02 4.79; Mo(s) -1.09 -1.63 0.10; Mo(s) -2.06 0.91 -0.03; Mo(s) 1.66 -1.60 0.05; Mo(s) 0.75 1.03 -0.01; Mo(s) -3.89 -1.64 0.03; Mo(s) -2.91 -4.23 0.11; Mo(s) -0.16 -4.21 0.06; Mo(s) -0.17 3.50 0.06; Mo(s) -2.90 3.54 0.14; Mo(s) 3.43 0.94 0.07"}, "notes_on_the_results": {"doubts": ["It has a ring that lies on the slab, and holds its Mo by only one carbon, so it's well on the way to splitting."]}, "run_times": ["a search for a fragment's poses with the learned potential PET-MAD (118 atoms): 1,536 s on 16 vCPUs (AMD EPYC).", "relaxations with a learned potential, and not DFT (118 atoms): 30 s on one shared H100.", "rev-vdW-DF2 relaxation of a slab, 5 runs (100 to 118 atoms): 112 to 935 s each on 16 vCPUs (AMD EPYC).", "rev-vdW-DF2 single point on a slab, with a search for lower electronic states, 2 runs (100 atoms): 64 to 610 s each on 16 vCPUs (AMD EPYC).", "r²SCAN+rVV10 single point on a slab, with a search for lower electronic states, 2 runs (100 to 118 atoms): 253 to 543 s each on 16 vCPUs (AMD EPYC).", "optB88-vdW single point on a slab, with a search for lower electronic states, 2 runs (100 to 118 atoms): 78 to 170 s each on 16 vCPUs (AMD EPYC).", "RPBE single point on a slab, with a search for lower electronic states, 2 runs (100 to 118 atoms): 63 to 129 s each on 16 vCPUs (AMD EPYC).", "a run of the DFT code that needed more memory, 2 runs (118 atoms): 946 to 1,135 s each on 16 vCPUs (AMD EPYC).", "rev-vdW-DF2 single point on a slab, with a search for lower electronic states, 2 runs (118 atoms): 273 to 555 s each on 32 vCPUs (AMD EPYC, Intel Xeon).", "rev-vdW-DF2 force constants of an adsorbate by finite differences in the DFT code, 3 runs (118 atoms): 1,487 to 2,167 s each on 16 vCPUs (AMD EPYC)."]}